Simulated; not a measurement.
{"formula": "Sc4Ni3Cu", "space_group": "P4/mmm", "property": "plasma frequency and Fermi velocity", "method": {"name": "r²SCAN", "program": "The DFT code and BoltzTraP2 26.3.1", "known_error": "In our tests on 28 metals, its plasma frequencies missed the measured ones by 13% in the median and were mostly too high, most of all in the magnets Fe and FeSn, at 1.7 and 2.6 times the measured."}, "notes": ["BoltzTraP2 interpolated the bands from 2541 irreducible k-points. The sums over the Fermi surface are at 300 K, without spin–orbit coupling. The plasma frequency is Drude's, unscreened. All electrons are taken to have one mean free path λ, which isn't calculated. Correlations that make electrons heavier are left out."], "structure": {"cell": {"a": 3.173, "c": 12.645}, "sites": [["Sc", "2g", 0, 0, 0.1227], ["Sc", "2g", 0, 0, 0.3686], ["Ni", "1c", 0.5, 0.5, 0], ["Ni", "2h", 0.5, 0.5, 0.2447], ["Cu", "1d", 0.5, 0.5, 0.5]], "relaxed_in": "r²SCAN", "starting_structure": "a calculated one from the Alexandria database"}, "values": {"plasma_frequency_eV": 5.35, "rms_fermi_velocity_1e5_m_per_s": 5.35, "resistivity_times_mean_free_path_1e-16_ohm_m2": 9.51, "lowest_plasma_frequency_eV": 3.77, "highest_plasma_frequency_eV": 5.98, "resistivity_times_mean_free_path_along_best_axis_1e-16_ohm_m2": 7.8, "resistivity_times_mean_free_path_along_worst_axis_1e-16_ohm_m2": 17.0}, "ground_state": {"method": "r²SCAN", "program": "dft", "energy_above_hull_meV_per_atom": 0, "magnetic_order": "none"}, "notes_on_the_results": {"notes": ["The plasma frequency is 5.98 eV in the ab plane and 3.77 along c, with a root mean square of 5.35. On their own k-mesh, these sums have 0.61 states per eV and atom at the Fermi level.", "The resistivity times λ is 7.80 × 10⁻¹⁶ Ω m² in the ab plane and 17.0 along c, with a harmonic mean of 9.51."]}, "run_times": {"this_property": ["r²SCAN single point with band energies, 2 runs (8 atoms, 324 k-points): 17 s (bands at 77 k-points) and 21 s (bands at 180 k-points) on 4 vCPUs (AMD EPYC).", "r²SCAN single point with band energies, 8 runs (8 atoms, 324 k-points): from 9 s (bands at 396 k-points) to 19 s (bands at 1,271 k-points) on 16 vCPUs (AMD EPYC), summing to 1.9 min.", "BoltzTraP2, band interpolation and Boltzmann transport, 5 runs (8 atoms, 8 bands): from 7 s (396 irreducible k-points) to 75 s (2,541 irreducible k-points) on 4 vCPUs (AMD EPYC), summing to 1.9 min.", "Together these used 41 vCPU-minutes."]}}